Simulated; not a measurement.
{"formula": "Nb2CoPt9", "space_group": "P4/mmm", "property": "electric field gradients and quadrupole couplings", "method": {"name": "r²SCAN", "program": "dft", "known_error": "These runs use the DFT code's usual PAW data, as the ground state did."}, "notes": ["The gradients are for atoms at rest. Vzz is the tensor's principal value of largest size. A coupling is the size of eQVzz/h, for the isotope's tabulated quadrupole moment Q (Stone, IAEA, INDC(NDS)-0833, 2021). A site's number counts its element's sites in the structure's order.", "Spin–orbit coupling is left out, which can move the gradients at and beside Pt. In our tests it moved some heavy elements' by next to nothing, and Bi's in Bi₂Se₃ by over half.", "The remaining notes are on the crystal's structure and ground state.", "r²SCAN puts the magnetic metals Cr, Fe and Co too low in energy beside many of their compounds, so one that has been made can seem unstable, most of all where that element is among its competing phases.", "r²SCAN can give a metal moments that are too large, or that the real one lacks, and can choose the wrong order."], "caution": "Some of these results are doubtful; see the notes after them.", "values": {"sites": {"Nb": {"Vzz_1e21_V_per_m2": -0.54, "asymmetry": 0.26, "isotope": "93Nb", "quadrupole_coupling_size_MHz": 4.16, "highest_NQR_line_MHz": 0.69}, "Co": {"Vzz_1e21_V_per_m2": 4.56, "asymmetry": 0.1, "isotope": "59Co", "quadrupole_coupling_size_MHz": 46.3, "highest_NQR_line_MHz": 9.91}, "Pt1": {"Vzz_1e21_V_per_m2": -4.71, "asymmetry": 0.21, "Vzz_axis": "along c"}, "Pt2": {"Vzz_1e21_V_per_m2": -6.92, "asymmetry": 0.03, "Vzz_axis": "at right angles to c"}, "Pt3": {"Vzz_1e21_V_per_m2": -6.34, "asymmetry": 0.07, "Vzz_axis": "along c"}, "Pt4": {"Vzz_1e21_V_per_m2": -7.37, "asymmetry": 0.15, "Vzz_axis": "at right angles to c"}}}, "structure": {"cell": {"a": 3.961, "c": 11.716}, "sites": [["Nb", "2g", 0, 0, 0.3236], ["Co", "1a", 0, 0, 0], ["Pt", "1c", 0.5, 0.5, 0], ["Pt", "2e", 0, 0.5, 0.5], ["Pt", "2h", 0.5, 0.5, 0.334], ["Pt", "4i", 0, 0.5, 0.1662]], "relaxed_in": "r²SCAN", "starting_structure": "a calculated one from the Alexandria database"}, "ground_state": {"method": "r²SCAN", "program": "dft", "energy_above_hull_meV_per_atom": 16, "magnetic_order": "ferrimagnetic", "kind_of_order_is_decided_in_this_method": false}, "notes_on_the_results": {"notes": ["By Löwdin's projections in the DFT code, Pt2's d orbitals hold 8.94 electrons, and dxy + dx²−y² − (dxz + dyz)/2 − dz² is −0.03, with z along the axis of Vzz; Pt3's d orbitals hold 8.93 electrons, and dxy + dx²−y² − (dxz + dyz)/2 − dz² is −0.04, with z along the axis of Vzz; Pt4's d orbitals hold 8.95 electrons, and dxy + dx²−y² − (dxz + dyz)/2 − dz² is −0.01, with z along the axis of Vzz. These counts move charge from anions to cations, so they compare only between sites with like neighbours, and to about 0.03 electron. A positive imbalance makes Vzz more positive, but uneven p orbitals, which aren't counted, often outweigh it.", "The gradient at Pt1, Pt2, Pt3 and Pt4 is what is left of large parts that cancel.", "At Nb and Co, a coarser mesh of k-points may change the gradient by up to a quarter, or by 0.04 × 10²¹ V/m² where it is small.", "We haven't compared a gradient at Pt1, Pt2, Pt3 and Pt4 with measurement, so the known error doesn't cover it.", "The gradients are those of the magnetic state, whose order, uneven filling of the orbitals or slight distortion can give a site a gradient or an asymmetry that the structure's symmetry forbids. Where it makes a site's atoms differ, the largest is given. Vzz runs from −6.92 to −6.42 at Pt2, from −7.37 to −5.40 at Pt4, from −0.54 to −0.07 at Nb and from −2.97 to +4.56 at Co. An NQR line leaves out the hyperfine field of that order, which would split it.", "The remaining notes are on the crystal's structure and ground state.", "In its magnetic order, a distortion shifts atoms by up to 0.04 Å, which is averaged out in the structure that is given."]}, "run_times": {"this_property": ["r²SCAN single point with electric field gradients (24 atoms, 528 k-points, spin-polarised): 4.0 min on 16 vCPUs (Intel Xeon).", "r²SCAN single point with electric field gradients on a coarser k-mesh as a check (24 atoms, 270 k-points, spin-polarised): 4.0 min on 16 vCPUs (Intel Xeon).", "r²SCAN single point (24 atoms, 270 k-points, spin-polarised): 14 min on 32 vCPUs (Intel Xeon).", "Together these used 9.8 vCPU-hours."]}}